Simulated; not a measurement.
{"formula": "TiNb6Mo5", "space_group": "Cmmm", "property": "plasma frequency and Fermi velocity", "method": {"name": "r²SCAN", "program": "The DFT code and BoltzTraP2 26.3.1", "known_error": "In our tests on 28 metals, its plasma frequencies missed the measured ones by 13% in the median and were mostly too high, most of all in the magnets Fe and FeSn, at 1.7 and 2.6 times the measured."}, "notes": ["BoltzTraP2 interpolated the bands from 1197 irreducible k-points. The sums over the Fermi surface are at 300 K, without spin–orbit coupling. The plasma frequency is Drude's, unscreened. All electrons are taken to have one mean free path λ, which isn't calculated. Correlations that make electrons heavier are left out."], "values": {"plasma_frequency_eV": 5.37, "rms_fermi_velocity_1e5_m_per_s": 4.45, "resistivity_times_mean_free_path_1e-16_ohm_m2": 8.52, "lowest_plasma_frequency_eV": 4.46, "highest_plasma_frequency_eV": 6.54, "resistivity_times_mean_free_path_along_best_axis_1e-16_ohm_m2": 6.15, "resistivity_times_mean_free_path_along_worst_axis_1e-16_ohm_m2": 11.9}, "structure": {"cell": {"a": 4.558, "b": 13.661, "c": 6.467}, "sites": [["Ti", "2a", 0, 0, 0], ["Nb", "4l", 0, 0.5, 0.2548], ["Nb", "8n", 0, 0.1689, 0.2524], ["Mo", "2d", 0, 0, 0.5], ["Mo", "4i", 0, 0.3364, 0], ["Mo", "4j", 0, 0.3332, 0.5]], "relaxed_in": "r²SCAN", "starting_structure": "a calculated one from the Alexandria database"}, "ground_state": {"method": "r²SCAN", "program": "dft", "energy_above_hull_meV_per_atom": 18, "magnetic_order": "none"}, "notes_on_the_results": {"notes": ["The plasma frequency is 6.54 eV along c, 4.90 along a and 4.46 along b, with a root mean square of 5.37. On their own k-mesh, these sums have 0.93 states per eV and atom at the Fermi level.", "The resistivity times λ is 6.15 × 10⁻¹⁶ Ω m² along c, 9.49 along a and 11.9 along b, with a harmonic mean of 8.52."]}, "run_times": {"this_property": ["r²SCAN single point with band energies, 8 runs (12 atoms, 216 k-points): from 11 s (bands at 80 k-points) to 27 s (bands at 320 k-points) on 16 vCPUs (AMD EPYC), summing to 2.6 min.", "BoltzTraP2, band interpolation and Boltzmann transport, 4 runs (12 atoms, 12 bands): from 6 s (80 irreducible k-points) to 14 s (1,197 irreducible k-points) on 4 vCPUs (AMD EPYC), summing to 32 s.", "Together these used 44 vCPU-minutes."]}}